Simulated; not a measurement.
{"material": "amorphous Co₈₇B₁₃", "nominal_atomic_percent": {"B": 13.0, "Co": 87.0}, "how_its_cells_were_made": "The learned potential PET-OMat-S 1.0 cooled 4 melts of about 100 atoms (starting temperature 2500 to 2600 K) at 70 to 72 K/ps, with its pressure corrected to DFT's, to 45% of their starting temperature, and then to 300 K in a few ps. VASP, in r²SCAN at one k-point, with collinear spin from a ferromagnetic start, then relaxed each glass's atoms and volume at 0 K. So fast a quench leaves more disorder than a real glass has, and the composition may really crystallise or unmix.", "cell": "Number 1 of 4. One cell's values scatter about the glass's.", "atoms_in_the_cell": {"B": 13, "Co": 87}, "structure": {"method": "A learned potential's quench, relaxed in r²SCAN by VASP.", "cubic_cell_side_angstrom": 10.064, "positions_angstrom": {"B": [[5.13, 0.82, 8.99], [6.2, 8.31, 4.41], [2.46, 8.0, 0.17], [5.24, 7.56, 0.43], [7.42, 6.23, 6.46], [2.54, 1.76, 6.2], [0.2, 9.67, 1.35], [6.56, 5.34, 5.31], [6.97, 1.02, 1.01], [4.48, 4.84, 8.76], [5.6, 4.37, 2.36], [8.82, 0.89, 4.72], [8.58, 2.33, 5.71]], "Co": [[0.35, 1.77, 1.77], [4.19, 1.9, 4.92], [1.68, 5.38, 7.06], [9.14, 5.13, 4.03], [6.04, 0.05, 2.83], [2.63, 2.54, 1.51], [3.84, 0.47, 3.04], [6.04, 9.41, 0.2], [8.98, 3.83, 2.1], [9.69, 2.6, 3.98], [3.6, 5.55, 5.3], [6.22, 7.83, 2.45], [2.51, 5.25, 1.33], [3.18, 1.76, 9.24], [10.05, 10.06, 3.34], [0.07, 3.88, 5.96], [7.48, 3.85, 8.64], [7.16, 3.83, 3.7], [7.26, 7.32, 0.39], [1.5, 2.83, 7.58], [8.86, 2.75, 0.03], [1.28, 3.87, 2.92], [2.04, 8.96, 3.57], [6.1, 5.37, 9.89], [3.72, 6.54, 9.73], [5.98, 9.6, 7.65], [8.07, 9.34, 1.67], [5.26, 2.94, 8.88], [7.89, 4.17, 6.22], [0.36, 5.81, 2.05], [2.56, 4.3, 9.1], [8.07, 1.56, 2.54], [3.68, 4.14, 3.26], [7.23, 5.6, 2.15], [9.11, 2.4, 7.71], [3.84, 8.39, 1.65], [5.52, 9.95, 5.4], [8.68, 5.29, 0.28], [10.03, 9.09, 5.75], [9.74, 0.14, 7.94], [7.61, 6.86, 4.44], [6.84, 1.68, 4.59], [5.3, 3.83, 5.18], [9.03, 0.49, 0.07], [4.86, 1.31, 0.86], [5.31, 2.42, 2.84], [1.88, 1.57, 3.7], [7.95, 9.24, 4.12], [10.05, 7.76, 7.83], [2.87, 10.0, 5.37], [0.52, 1.34, 5.82], [2.0, 0.15, 7.57], [7.94, 0.5, 6.52], [0.16, 7.5, 4.05], [8.72, 7.32, 2.36], [4.22, 1.09, 7.19], [7.79, 8.24, 6.51], [5.89, 5.06, 7.33], [0.74, 3.94, 0.47], [0.94, 1.7, 9.53], [7.95, 8.9, 8.76], [3.81, 3.56, 7.06], [5.38, 5.97, 3.86], [3.94, 8.62, 6.86], [1.99, 7.6, 5.73], [2.24, 7.78, 8.15], [7.1, 1.31, 9.0], [1.29, 5.52, 4.65], [4.37, 3.86, 0.77], [1.2, 7.98, 1.69], [1.15, 6.31, 9.67], [9.45, 7.76, 0.13], [9.86, 4.66, 8.3], [2.74, 6.64, 3.24], [4.67, 6.07, 1.77], [6.77, 3.21, 1.01], [1.09, 9.31, 9.59], [9.49, 6.31, 6.14], [8.06, 6.36, 8.34], [2.32, 0.23, 1.24], [3.78, 9.33, 9.26], [2.25, 3.45, 5.19], [5.79, 7.42, 8.45], [3.83, 6.27, 7.41], [5.63, 7.2, 5.98], [4.23, 8.24, 4.17], [6.36, 2.31, 6.85]]}}, "density": {"method": "The volume that VASP's r²SCAN gave after the learned potential's quench.", "known_error": "Against 31 measured amorphous metals it was 3% high on average, and its root-mean-square error in a change was 9%.", "g_per_cm3": 8.58}}